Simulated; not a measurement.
{"formula": "ZnInAsTe", "space_group": "R3m", "property": "point defect", "of": {"defect": "As on Te's site"}, "method": {"name": "r²SCAN+rVV10 supercell at one k-point, searched from several starting structures in PBEsol, corrected for its size, and set against HSE06's band edges", "program": "VASP 6.6.1, with our DFT code for the band edges and the permittivity, and pydefect 0.10.1 for the correction", "known_error": "This sort of defect wasn't checked systematically, but donors' levels deeper than 0.1 eV were 0.4 eV from measured ones on average, and anion vacancies' 0.6 eV; formation energies were 0.5 eV off for Schottky and Frenkel pairs, nearly all in halides, and a like calculation of neutral oxygen vacancies was 0.8 eV off."}, "notes": ["Charges from +1 to −1 were calculated, in a supercell of 48 atoms whose images lie 11.4 Å apart. There, at one mean-value k-point, away from Γ, VASP relaxed nine defect structures with PBEsol, and then, with r²SCAN+rVV10, the best at each charge that the defect held. A relaxation stops, often at its first step in the second functional, once it is predicted to gain under 4 meV more in the first or 8 meV in the second, and that gain is counted. One that runs out of steps may have up to 50 meV left. The size correction (after Kumagai and Oba) uses a static permittivity of 12.9.", "Only the nearest neighbours are listed, so longer bonds may be left out.", "The remaining notes are on the crystal's structure and ground state.", "Without spin–orbit coupling, a narrow gap in r²SCAN+rVV10 of a compound of Sb, Te, Hg or Tl can be too wide as well as too narrow.", "With spin–orbit coupling a gap in r²SCAN+rVV10 is usually too narrow, so it needn't be nearer the real one than the gap without."], "values": {"host_band_gap_eV": 1.01, "stable_charges": [0, -1], "transition_levels": [{"charges": "0/-1", "above_valence_band_eV": 0.04, "below_conduction_band_eV": 0.98, "kind": "shallow acceptor"}], "formation_energy_with_fermi_level_at_valence_band_top_eV": {"+1": 1.34, "0": 0.57, "-1": 0.61}, "formation_energy_with_fermi_level_in_mid_gap_eV": 0.1, "growth_for_these_energies": {"favours_the_defect": "most", "chemical_potentials_from_elements_at_0_K_eV": {"As": -0.2, "Te": -0.87}, "in_equilibrium_with": ["the phases into which the crystal would decompose, in its place", "solid ZnTe from the Materials Project", "solid Zn₃As₂ from the Materials Project", "solid ZnAs₂ from the Materials Project"]}, "opposite_growth": {"chemical_potentials_from_elements_at_0_K_eV": {"As": -0.33, "Te": -0.49}, "in_equilibrium_with": ["the phases into which the crystal would decompose, in its place", "solid InAs from the Materials Project", "solid InTe (structure by analogy)"], "adds_to_formation_energy_eV": 0.51}}, "structure": {"cell": {"a": 4.303, "c": 21.095}, "sites": [["Zn", "3a", 0, 0, 0], ["In", "3a", 0, 0, 0.4875], ["As", "3a", 0, 0, 0.1149], ["Te", "3a", 0, 0, 0.6227]], "relaxed_in": "r²SCAN+rVV10", "starting_structure": "a calculated one, made by putting other elements into a structure from the Materials Project or the Crystallography Open Database and relaxing it with the learned potential PET-OMat"}, "ground_state": {"method": "r²SCAN+rVV10", "program": "our DFT code", "energy_above_hull_meV_per_atom": 10, "magnetic_order": "none"}, "notes_on_the_results": {"notes": ["Aligned by the mean electrostatic potential, HSE06's valence-band top lies 0.20 eV below r²SCAN+rVV10's, and its conduction-band bottom 0.16 eV above r²SCAN+rVV10's, whose gap is 0.66 eV with the supercell's settings. These values leave out spin–orbit coupling, which narrows the ground state's gap by 0.19 eV. Unless it is said below, a deep level stays put while those edges move, so its depth changes by that edge's shift.", "The level (0/−1) is shallow: no deeper state of its hole was found by a search that began in PBEsol, and a hydrogen-like model with a calculated band mass of 0.43 free-electron masses binds it by roughly 0.035 eV. No positive state was found to be stable in the gap (though the crossing (+1/−1) lies only 0.37 eV inside the valence band).", "At a charge of −1, it has 3 Zn at 2.42 Å and 1 In at 2.61 Å, where Te had 3 Zn at 2.65 Å and 1 In at 2.85 Å.", "At a charge of +1 it or the atoms near it can rearrange, but the best such structure that was found misses being stable by 0.77 eV where it comes nearest: it has 2 Zn at 2.46 Å, 1 In at 2.68 Å and 1 Te at 2.76 Å, where Te had 3 Zn at 2.65 Å and 1 In at 2.85 Å (of which 1 Zn is now 3.81 Å away), and lies 0.8 Å off the site, and one Te atom has moved 0.8 Å towards the defect's site.", "These energies put the crystal 10 meV per atom above its competing phases of other formulas, which is within the functional's error, so it is taken as level with them, which narrows the chemical potentials' range or fixes them.", "With the Fermi level less than 0.40 eV below the conduction-band bottom its energy is below zero, so it would form until it had pushed the Fermi level back."]}, "run_times": {"this_property": ["Our DFT code, r²SCAN single point, 2 runs (4 atoms): 5 s (108 k-points) and 6 s (392 k-points) on 4 vCPUs.", "Our DFT code, r²SCAN single point with band energies, 5 runs (4 atoms, 196 k-points): from 7 s (bands at 4 k-points) to 19 s (bands at 150 k-points) on 4 vCPUs, summing to 52 s.", "Our DFT code, HSE06 single point with band energies (4 atoms, 196 k-points, bands at 2 k-points): 53 s on 16 vCPUs (AMD EPYC).", "Our DFT code, r²SCAN DFPT Γ-point phonons, permittivity and Born charges with their ground state (4 atoms, 392 k-points, further k-points of its own for the field's response): 73 s on 16 vCPUs (AMD EPYC).", "pydefect, finite-size charge corrections, 8 runs: 2 s each on 4 vCPUs (AMD EPYC), summing to 16 s.", "Its runs, timed or not, include those on the perfect crystal, and any on an element, but not those behind its hull of competing phases."]}}